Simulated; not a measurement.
{"formula": "Ag2TiTe3O12", "space_group": "C2/m", "property": "electric field gradients and quadrupole couplings", "method": {"name": "r²SCAN", "program": "dft", "known_error": "In our tests on 74 crystals, 83 quadrupole couplings of various elements lay typically 10% from the measured ones, and within 25% four times in five, though small ones can be far off."}, "notes": ["The gradients are for atoms at rest. Vzz is the tensor's principal value of largest size. A coupling is the size of eQVzz/h, for the isotope's tabulated quadrupole moment Q (Stone, IAEA, INDC(NDS)-0833, 2021). A site's number counts its element's sites in the structure's order.", "Spin–orbit coupling is left out, which can move the gradients at and beside Te. In our tests it moved some heavy elements' by next to nothing, and Bi's in Bi₂Se₃ by over half.", "The remaining notes are on the crystal's structure and ground state.", "r²SCAN puts Cu's and Ag's filled d levels too high, so such a compound's gap is typically 0.8 to 1.5 eV too narrow, and can close."], "caution": "Some of these results are doubtful; see the notes after them.", "values": {"sites": {"Ag": {"Vzz_1e21_V_per_m2": 14.7, "asymmetry": 0.13}, "Ti": {"Vzz_1e21_V_per_m2": -2.02, "asymmetry": 0.93, "Vzz_axis": "at 45° to its shortest bond (to O)", "isotope": "49Ti", "quadrupole_coupling_size_MHz": 12.0, "highest_NQR_line_MHz": 2.34}, "Te1": {"Vzz_1e21_V_per_m2": -13.6, "asymmetry": 0.35}, "Te2": {"Vzz_1e21_V_per_m2": -16.7, "asymmetry": 0.56}, "O1": {"Vzz_1e21_V_per_m2": 11.8, "asymmetry": 0.26, "isotope": "17O", "quadrupole_coupling_size_MHz": 7.33, "highest_NQR_line_MHz": 2.17}, "O2": {"Vzz_1e21_V_per_m2": 15.1, "asymmetry": 0.57, "isotope": "17O", "quadrupole_coupling_size_MHz": 9.32, "highest_NQR_line_MHz": 2.65}, "O3": {"Vzz_1e21_V_per_m2": 12.6, "asymmetry": 0.34, "isotope": "17O", "quadrupole_coupling_size_MHz": 7.81, "highest_NQR_line_MHz": 2.29}, "O4": {"Vzz_1e21_V_per_m2": 13.4, "asymmetry": 0.76, "isotope": "17O", "quadrupole_coupling_size_MHz": 8.29, "highest_NQR_line_MHz": 2.28}}}, "structure": {"cell": {"a": 12.376, "b": 7.145, "c": 7.17, "beta": 124.85}, "sites": [["Ag", "4e", 0.25, 0.25, 0], ["Ti", "2c", 0, 0, 0.5], ["Te", "2a", 0, 0, 0], ["Te", "4f", 0.25, 0.25, 0.5], ["O", "4i", 0.0679, 0, 0.8225], ["O", "4i", 0.3215, 0, 0.5659], ["O", "8j", 0.1283, 0.1909, 0.5677], ["O", "8j", 0.1268, 0.1968, 0.1752]], "relaxed_in": "r²SCAN", "starting_structure": "a guess, made by putting other elements into another crystal's structure, and relaxing or resizing it with learned potentials"}, "ground_state": {"method": "r²SCAN", "program": "dft", "energy_above_hull_meV_per_atom": 0, "magnetic_order": "none"}, "notes_on_the_results": {"notes": ["Where the asymmetry is near 1, Vzz's sign and axis say little."]}, "run_times": {"this_property": ["r²SCAN single point with electric field gradients (18 atoms, 144 k-points): 9 s on 16 vCPUs (AMD EPYC)."]}}